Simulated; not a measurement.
{"formula": "Na3PoS2", "space_group": "Ibam", "property": "electric field gradients and quadrupole couplings", "method": {"name": "r²SCAN+rVV10", "program": "dft", "known_error": "In our tests on 74 crystals, 83 quadrupole couplings of various elements lay typically 10% from the measured ones, and within 25% four times in five, though small ones can be far off."}, "notes": ["The gradients are for atoms at rest. Vzz is the tensor's principal value of largest size. A coupling is the size of eQVzz/h, for the isotope's tabulated quadrupole moment Q (Stone, IAEA, INDC(NDS)-0833, 2021). A site's number counts its element's sites in the structure's order.", "Spin–orbit coupling is left out, which can move the gradients at and beside Po. In our tests it moved some heavy elements' by next to nothing, and Bi's in Bi₂Se₃ by over half.", "We haven't compared a gradient at Po with measurement, so the known error doesn't cover it.", "The remaining notes are on the crystal's structure and ground state.", "Nearly all the compounds of Po from which the hull is built are copies of like elements' compounds, so a missing competing phase is likelier than usual."], "caution": "Some of these results are doubtful; see the notes after them.", "values": {"sites": {"Na1": {"Vzz_1e21_V_per_m2": -0.7, "asymmetry": 0.85, "Vzz_axis": "along b", "isotope": "23Na", "quadrupole_coupling_size_MHz": 1.75, "highest_NQR_line_MHz": 0.978}, "Na2": {"Vzz_1e21_V_per_m2": -0.37, "asymmetry": 0.18, "Vzz_axis": "at 75° to its shortest bond (to S)", "isotope": "23Na", "quadrupole_coupling_size_MHz": 0.942, "highest_NQR_line_MHz": 0.473}, "Po": {"Vzz_1e21_V_per_m2": -212, "asymmetry": 0.46}, "S": {"Vzz_1e21_V_per_m2": 8.91, "asymmetry": 0.02, "isotope": "33S", "quadrupole_coupling_size_MHz": 15.0, "highest_NQR_line_MHz": 7.48}}}, "structure": {"cell": {"a": 6.73, "b": 13.204, "c": 6.683}, "sites": [["Na", "4a", 0, 0, 0.25], ["Na", "8g", 0, 0.2715, 0.25], ["Po", "4d", 0.5, 0, 0], ["S", "8j", 0.2001, 0.1413, 0]], "relaxed_in": "r²SCAN+rVV10", "starting_structure": "a guess, made by putting other elements into another crystal's structure, with its cell estimated from like compounds, by learned potentials and a fit to DFT's volumes"}, "ground_state": {"method": "r²SCAN+rVV10", "program": "dft", "energy_above_hull_meV_per_atom": 35, "magnetic_order": "none"}, "notes_on_the_results": {"notes": ["At Po and S, a coarser mesh of k-points may change the gradient by up to a quarter, or by 0.04 × 10²¹ V/m² where it is small.", "Where the asymmetry is near 1, Vzz's sign and axis say little.", "The remaining notes are on the crystal's structure and ground state.", "Spin–orbit coupling takes the ground state's density of states at the Fermi level from 0.38 to 0.00 per eV per atom."]}, "run_times": {"this_property": ["r²SCAN+rVV10 single point with electric field gradients, 2 runs (12 atoms): 20 s (288 k-points) and 22 s (640 k-points) on 16 vCPUs (Intel Xeon)."]}}